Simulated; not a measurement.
{"formula": "Hf3VGa2N2", "space_group": "P3m1", "property": "relaxed structure and formation energy", "method": {"name": "r²SCAN", "program": "dft", "known_error": "On magnetic metals in our tests, it missed measured formation enthalpies by 0.08 eV per atom and volumes by 2% on average. Its competing phases and elements may have used any of our builds. Put on one zero, their energies agreed within 0.13 meV per atom in nine of ten, but about one magnetic run in fifty ended in another state."}, "notes": ["A learned potential took the relaxation's first steps, and DFT finished it. No distortion of lower symmetry was looked for, except any that an order of spins or orbitals brings, so the crystal may be unstable against one.", "The values with spin–orbit coupling rest on a further run, with no atom moved and the spins started along c. All the others leave it out.", "The hull is built from a list of measured and predicted phases of these elements, in the same method. Most of those were relaxed by a learned potential and then loosely by DFT, which in a few left the potential's cell as it was.", "In our tests the cohesive energies of 22 transition metals missed by 0.4 eV per atom on average, and a compound carries its elements' errors in proportion.", "The states at the Fermi level are averaged over about 0.1 eV.", "A label such as Hf1 counts that element's sites, in the structure's order.", "Our list of phases has no other structure of this formula, so none was compared.", "A non-collinear magnetic order, of which none was calculated, may be lower.", "r²SCAN can give a metal moments that are too large, or that the real one lacks, and can choose the wrong order."], "values": {"formation_energy_eV_per_atom": -1.089, "energy_above_hull_meV_per_atom": 110, "cohesive_energy_eV_per_atom": 5.97, "band_gap_eV": 0.0, "states_at_fermi_level_per_eV_per_atom": 0.28, "unenhanced_sommerfeld_coefficient_mJ_per_K2_per_mol_of_atoms": 0.66, "density_g_per_cm3": 10.7, "volume_Å3_per_atom": 14.62, "magnetic_order": "antiferromagnetic", "kind_of_order_is_decided_in_this_method": true, "net_moment_μB_per_formula_unit": 0.0, "formation_energy_with_spin_orbit_eV_per_atom": -1.09, "band_gap_with_spin_orbit_eV": 0.0, "states_at_fermi_level_with_spin_orbit_per_eV_per_atom": 0.28, "dimensions_of_bonding": 3, "is_polar": true, "nearest_neighbours_Å": {"V–N": 2.08, "Hf–N": 2.22, "V–Ga": 2.72, "Hf–Ga": 2.86}, "neighbours": {"Hf1": "3 N at 2.22 Å, 3 Ga at 2.88 Å, 3 V at 2.91 Å and 6 Hf at 3.17 Å", "Hf2 and Hf3": "3 N at 2.23 Å, 3 Ga at 2.86 to 2.88 Å and 9 Hf at 3.15 to 3.17 Å", "V": "3 N at 2.08 Å, 3 Ga at 2.72 Å, 3 Hf at 2.91 Å and 6 V at 3.17 Å", "Ga1": "3 V at 2.72 Å, 3 Hf at 2.88 Å and 6 Ga at 3.17 Å", "Ga2": "6 Hf (3 at 2.86 and 3 at 2.88 Å) and 6 Ga at 3.17 Å [anticuboctahedron]", "N1": "6 Hf at 2.23 Å [NHf₆ octahedron]", "N2": "3 V at 2.08 Å and 3 Hf at 2.22 Å [NV₃Hf₃ octahedron, angles 85 to 99°]"}, "lowest_mixture_of_other_formulas": [{"formula": "HfN", "space_group": "P6_3/mmc", "share_of_atoms": 0.417, "formation_energy_eV_per_atom": -1.918, "structure_is_from": "OQMD"}, {"formula": "HfV2Ga4", "space_group": "I4/mmm", "share_of_atoms": 0.292, "formation_energy_eV_per_atom": -0.441, "structure_is_from": "the Materials Project"}, {"formula": "HfGa", "space_group": "I4_1/amd", "share_of_atoms": 0.167, "formation_energy_eV_per_atom": -0.604, "structure_is_by_analogy": true}, {"formula": "HfVN", "space_group": "P4/nmm", "share_of_atoms": 0.125, "formation_energy_eV_per_atom": -1.367, "structure_is_by_analogy": true}], "energy_above_that_mixture_meV_per_atom": 110}, "structure": {"cell": {"a": 3.165, "c": 13.48}, "sites": [["Hf", "1a", 0, 0, 0], ["Hf", "1a", 0, 0, 0.3285], ["Hf", "1b", "1/3", "2/3", 0.5185], ["V", "1b", "1/3", "2/3", 0.8325], ["Ga", "1a", 0, 0, 0.6834], ["Ga", "1b", "1/3", "2/3", 0.165], ["N", "1c", "2/3", "1/3", 0.4237], ["N", "1c", "2/3", "1/3", 0.9068]], "relaxed_in": "r²SCAN", "before_relaxation": {"source": "a calculated one from the Open Quantum Materials Database", "space_group": "P3m1", "cell": {"a": 3.157, "c": 13.536}, "sites": [["Hf", "1a", 0, 0, 0], ["Hf", "1a", 0, 0, 0.33], ["Hf", "1b", "1/3", "2/3", 0.5198], ["V", "1b", "1/3", "2/3", 0.8348], ["Ga", "1a", 0, 0, 0.6866], ["Ga", "1b", "1/3", "2/3", 0.1655], ["N", "1c", "2/3", "1/3", 0.4246], ["N", "1c", "2/3", "1/3", 0.9085]]}}, "notes_on_the_results": {"notes": ["Through its 3 N, Hf1 shares edges with 3 V, and corners with 6 Hf (Hf–N–Hf 91°) and 3 V. Through their 3 N, Hf2 and Hf3 each share edges with 3 Hf, and corners with 9 Hf (Hf–N–Hf 90 to 180°). Through its 3 N, V shares edges with 3 Hf, and corners with 3 Hf and 6 V (V–N–V 99°). That count leaves out Ga.", "The formation energy is relative to hcp Hf, bcc V, α-Ga and N₂ molecules.", "The HfN in the mixture lies 39 meV per atom below a measured form, which is in space group Fm-3m (COD 1539063).", "The HfGa in the mixture lies 29 meV per atom below a measured form, which is in space group Pbcm (COD 1522450).", "Its electrons could fill whole bands, but these overlap the next by at least 1.41 eV."]}, "run_times": {"relaxation_and_ground_state": ["The learned potential PET-OMat, first guess at the structure, which DFT may not use (8 atoms): 7 s on 4 vCPUs (Intel Xeon).", "r²SCAN single point, 7 runs (8 atoms): from 12 s (144 k-points, spin-polarised) to 31 s (768 k-points, spin-polarised, light settings) on 4 vCPUs (AMD EPYC), summing to 2.4 min.", "r²SCAN single point, 9 runs (spin-polarised): from 18 s (8 atoms, 1,024 k-points) to 1.9 min (32 atoms, 144 k-points, light settings) on 16 vCPUs, summing to 7.7 min.", "r²SCAN relaxation, 5 runs (spin-polarised): from 19 s (8 atoms, 432 k-points, 6 steps) to 1.7 min (16 atoms, 512 k-points, 4 steps) on 16 vCPUs, summing to 4.6 min.", "r²SCAN single point with band energies (16 atoms, 512 k-points, bands at 102 k-points, spin-polarised): 55 s on 16 vCPUs (Intel Xeon).", "r²SCAN single point with density of states (16 atoms, 144 k-points, 1,152-point k-mesh for the density of states, spin-polarised): 38 s on 16 vCPUs (AMD EPYC).", "r²SCAN+SOC single point with density of states (16 atoms, 144 k-points, 1,152-point k-mesh for the density of states): 77 s on 16 vCPUs (AMD EPYC).", "Together these used 4.2 vCPU-hours."]}}